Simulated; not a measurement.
{"formula": "PrHo3S6", "space_group": "P2_1/m", "property": "point defect", "of": {"defect": "interstitial S"}, "method": {"name": "HSE06 supercell at one k-point, with the atoms held where r²SCAN left them after a search in PBEsol, and corrected for its size", "program": "VASP 6.6.1, with our DFT code for the band gap and the permittivities, and pydefect 0.10.1 for the correction"}, "notes": ["Charges from 0 to −2 were calculated, in a supercell of 60 atoms whose images lie 11.0 Å apart. There, at one mean-value k-point, away from Γ, VASP relaxed nine defect structures with PBEsol, and then, with r²SCAN, the best at each charge that the defect held. A relaxation stops, often at its first step in the second functional, once it is predicted to gain under 4 meV more in the first or 8 meV in the second, and that gain is counted. One that runs out of steps may have up to 50 meV left. The size correction (after Kumagai and Oba) uses a static permittivity of 14.3 to 17.0 by axis.", "Only its likeliest places were calculated, so a lower one may have been missed. Only the nearest neighbours are listed, so longer bonds may be left out.", "The remaining notes are on the crystal's structure and ground state.", "Pr and Ho are calculated as trivalent, with their 4f electrons held in the core, so those moments and levels are left out. Their PAW files are pslibrary's, regenerated with an added f projector that was set by agreement with VASP.", "The gap in r²SCAN is typically 20 to 30% too narrow, by our tests."], "values": {"host_band_gap_eV": 1.79, "stable_charges": [0], "further_charges_may_be_stable": true, "transition_levels": []}, "structure": {"cell": {"a": 11.043, "b": 3.979, "c": 11.321, "beta": 108.8}, "sites": [["Pr", "2e", 0.0497, 0.25, 0.1954], ["Ho", "2e", 0.1615, 0.25, 0.5871], ["Ho", "2e", 0.4421, 0.25, 0.3328], ["Ho", "2e", 0.6797, 0.25, 0.0019], ["S", "2e", 0.1195, 0.25, 0.9635], ["S", "2e", 0.3943, 0.25, 0.558], ["S", "2e", 0.4778, 0.25, 0.1115], ["S", "2e", 0.7332, 0.25, 0.7715], ["S", "2e", 0.8024, 0.25, 0.2514], ["S", "2e", 0.918, 0.25, 0.5928]], "relaxed_in": "r²SCAN", "starting_structure": "a calculated one from the Materials Project"}, "ground_state": {"method": "r²SCAN", "program": "our DFT code", "energy_above_hull_meV_per_atom": 0, "magnetic_order_without_4f_moments": "none"}, "notes_on_the_results": {"notes": ["VASP then ran HSE06 on one of the defect's structures and on the perfect cell, with the atoms held. Those are the states that were stable in r²SCAN or might become so, and the hybrid hasn't tested any other charge. The valence-band top is the perfect cell's highest level, moved by r²SCAN's step from its k-point to the true top, and the gap of 1.8 eV is HSE06's by our DFT code. The 4f electrons of Pr and Ho are held in the core, so any band edge, level or trapping that they would bring is left out.", "The defect is neutral at every Fermi level, with no level found in the gap. No positive state was found to be stable in the gap. No negative state was found to be stable in the gap.", "Counting from the valence-band top, the study from r²SCAN's energies, in the same gap, has no level in the gap.", "At a charge of 0, it has 1 S at 2.10 Å, and one S atom has moved 1.0 Å away from it.", "No run was made at a positive charge, since the search stops where PBEsol shows no level of the defect's own for more holes, so such a state isn't ruled out."], "on_the_method": {"known_error": "This sort of defect wasn't checked systematically, but donors' levels deeper than 0.1 eV were 0.3 eV from measured ones on average, and anion vacancies' 0.5 eV."}}, "run_times": {"this_property": ["Our DFT code, r²SCAN single point (20 atoms, 20 k-points): 22 s on 4 vCPUs (Intel Xeon).", "Our DFT code, HSE06 single point (20 atoms, 36 k-points): 8.8 min on 32 vCPUs (Intel Xeon).", "Our DFT code, r²SCAN single point with band energies (20 atoms, 48 k-points, bands at 4 k-points): 11 s on 16 vCPUs (Intel Xeon).", "Our DFT code, r²SCAN DFPT Γ-point phonons, permittivity and Born charges with their ground state (20 atoms, 48 k-points, 336-point k-mesh for the field's response in a reduced basis): 14 min on 16 vCPUs (AMD EPYC).", "pydefect, finite-size charge corrections, 6 runs: 2 to 3 s each on 4 vCPUs (AMD EPYC), summing to 17 s.", "Its runs, timed or not, include those on the perfect crystal, and the semilocal search for the defect's structures."]}}